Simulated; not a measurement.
{"formula": "C22H17P", "space_group": "P2_1", "property": "band gap", "method": {"name": "HSE06, without phonons or spin–orbit coupling, but for the values that name the coupling", "program": "dft", "known_error": ""}, "notes": ["HSE06's band edges were sought on its k-mesh, at points where the ground state's bands lie at or near their edges, and where its own levels pointed to a narrower gap. So a place that symmetry doesn't fix is usually taken from those bands, and is only rough.", "Coordinates of k are in the reciprocal axes of the conventional cell."], "values": {"band_gap_eV": 2.55, "gap_type": "indirect", "valence_top_at": "zone-boundary point k = (0, 0, 0.5)", "conduction_bottom_at": "zone-boundary point k = (0, 0.5, 0.5)", "least_direct_gap_eV": 2.61, "least_direct_gap_at": "near k = (0.07, 0.48, −0.52)", "band_gap_with_spin_orbit_eV": 2.55}, "structure": {"cell": {"a": 12.01, "b": 5.655, "c": 12.446, "beta": 115.45}, "sites": [["C", "2a", 0.0178, 0, 0.3648], ["C", "2a", 0.027, 0.1976, 0.3054], ["C", "2a", 0.0319, 0.9568, 0.8734], ["C", "2a", 0.0457, 0.7462, 0.8207], ["C", "2a", 0.0971, 0.9951, 0.489], ["C", "2a", 0.1014, 0.9992, 0.9941], ["C", "2a", 0.1329, 0.5809, 0.8933], ["C", "2a", 0.1724, 0.1877, 0.5325], ["C", "2a", 0.1871, 0.833, 0.0644], ["C", "2a", 0.2028, 0.6242, 0.0132], ["C", "2a", 0.2525, 0.2322, 0.6572], ["C", "2a", 0.2607, 0.0686, 0.7456], ["C", "2a", 0.2626, 0.4316, 0.378], ["C", "2a", 0.292, 0.2524, 0.3173], ["C", "2a", 0.321, 0.442, 0.6943], ["C", "2a", 0.335, 0.6359, 0.4113], ["C", "2a", 0.3331, 0.1136, 0.865], ["C", "2a", 0.3921, 0.2771, 0.2903], ["C", "2a", 0.3944, 0.4854, 0.8139], ["C", "2a", 0.401, 0.3223, 0.9001], ["C", "2a", 0.4365, 0.6587, 0.3855], ["C", "2a", 0.4645, 0.4802, 0.3242], ["H", "2a", 0.0342, 0.589, 0.1804], ["H", "2a", 0.0467, 0.3573, 0.6766], ["H", "2a", 0.088, 0.1625, 0.0327], ["H", "2a", 0.0934, 0.849, 0.5438], ["H", "2a", 0.1464, 0.4166, 0.8559], ["H", "2a", 0.2083, 0.9057, 0.721], ["H", "2a", 0.2416, 0.8631, 0.1587], ["H", "2a", 0.2357, 0.0942, 0.2915], ["H", "2a", 0.2694, 0.4939, 0.0676], ["H", "2a", 0.3121, 0.7779, 0.457], ["H", "2a", 0.3152, 0.5737, 0.6287], ["H", "2a", 0.3342, 0.9866, 0.9309], ["H", "2a", 0.4136, 0.1367, 0.2428], ["H", "2a", 0.4447, 0.6507, 0.8401], ["H", "2a", 0.4559, 0.361, 0.9933], ["H", "2a", 0.4575, 1.0004, 0.6973], ["H", "2a", 0.493, 0.8167, 0.413], ["P", "2a", 0.1304, 0.4029, 0.4133]], "relaxed_in": "r²SCAN+rVV10", "starting_structure": "a measured one from the Crystallography Open Database"}, "ground_state": {"method": "r²SCAN+rVV10", "program": "dft", "energy_above_hull_meV_per_atom": 175, "band_gap_eV": 1.97, "magnetic_order": "none"}, "notes_on_the_results": {"notes": ["Spin–orbit coupling doesn't change the gap in r²SCAN on this structure, and so is taken not to change HSE06's."]}, "run_times": {"this_property": ["HSE06 single point with band energies (80 atoms, 12 k-points, bands at 7 k-points): 76 s on 32 vCPUs (Intel Xeon).", "r²SCAN single point, 2 runs (80 atoms): 9 s (12 k-points) and 52 s (63 k-points) on 16 vCPUs.", "r²SCAN single point with band energies, 3 runs (80 atoms, 12 k-points): from 10 s (bands at 10 k-points) to 34 s (bands at 8 k-points) on 16 vCPUs, summing to 74 s.", "r²SCAN+SOC single point with band energies (80 atoms, 12 k-points, with a search for the band edges over many further k-points): 2.5 min on 16 vCPUs (AMD EPYC).", "Together these used 1.9 vCPU-hours.", "Of these, the runs added for a study of the band edges with spin–orbit coupling (methods run: r²SCAN, r²SCAN+SOC) used 75 vCPU-minutes.", "A calculation may also rest on runs that weren't added for it."]}}